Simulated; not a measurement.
{"formula": "ScCrF6", "space_group": "Fm-3m", "property": "electric field gradients and quadrupole couplings", "method": {"name": "r²SCAN+U (U = 1 eV on Cr)", "program": "dft", "known_error": "In our tests on 74 crystals, none a known magnet or with a U, 83 quadrupole couplings lay typically 10% from the measured ones, but small ones can be far off, and in four salts with nearly degenerate d orbitals Fe's Mössbauer splittings were mostly 1.6 to 3 times too large."}, "notes": ["The gradients are for atoms at rest. Vzz is the tensor's principal value of largest size.", "The gradients are those of the magnetic state, whose order, uneven filling of the orbitals or slight distortion can give a site a gradient or an asymmetry that the structure's symmetry forbids. Where it makes a site's atoms differ, the largest is given.", "The remaining notes are on the crystal's structure and ground state.", "In our tests on five chlorides and bromides, the gap in r²SCAN with a U was up to 1.5 eV too narrow. We have tested no fluoride, whose gap may be several eV too narrow.", "r²SCAN+U can choose the wrong magnetic order, or give one to a crystal that really has none."], "caution": "The crystal's structure or ground state is in some doubt; see the notes after the results.", "values": {"sites": {"Sc": {"Vzz_1e21_V_per_m2": 0.0}, "Cr": {"Vzz_1e21_V_per_m2": 0.0}, "F": {"Vzz_1e21_V_per_m2": 10.6, "asymmetry": 0.0, "Vzz_axis": "along ⟨100⟩ (along its bonds to Cr and Sc)"}}}, "structure": {"cell": {"a": 7.832}, "sites": [["Sc", "4a", 0, 0, 0], ["Cr", "4b", 0.5, 0.5, 0.5], ["F", "24e", 0.2567, 0, 0]], "relaxed_in": "r²SCAN+U (U = 1 eV on Cr)", "starting_structure": "a calculated one, made by putting other elements into a structure from the Materials Project or the Crystallography Open Database and relaxing it with the learned potential PET-OMat"}, "ground_state": {"method": "r²SCAN+U", "program": "dft", "energy_above_hull_meV_per_atom": 7, "magnetic_order": "antiferromagnetic"}, "notes_on_the_results": {"notes": ["Among the atoms of F, Vzz lies along 3 different directions.", "By Löwdin's projections, F's p orbital along the axis of Vzz holds 1.78 electrons, and the two across it 1.93 each on average. These counts move charge from anions to cations, so they compare only between sites with like neighbours, and to about 0.03 electron. In our tests an imbalance of under 0.2 electron followed the gradient poorly.", "The remaining notes are on the crystal's structure and ground state.", "The crystal lies 7 meV per atom above another structure of this formula, one from our own calculations in space group R-3."]}, "run_times": {"this_property": ["r²SCAN+U single point with electric field gradients (16 atoms, 216 k-points, spin-polarised): 17 s on 16 vCPUs (AMD EPYC).", "r²SCAN+U single point (16 atoms, 216 k-points, spin-polarised): 19 s on 16 vCPUs (AMD EPYC).", "Together these used 9.6 vCPU-minutes."]}}